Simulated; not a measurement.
{"formula": "Ca2TiO(PO4)2", "space_group": "Cc", "property": "dielectric response", "method": {"name": "r²SCAN perturbation theory, at 0 K", "program": "dft", "known_error": "In our tests against measurements, in r²SCAN, electronic permittivities under 5, in transition metals' compounds, were typically 10% off (4 crystals), and static ones from 20 to 40 were 16% off (20, mostly measured at room temperature)."}, "notes": ["The indices and the reflectance, at normal incidence, hold well below the gap and above the vibrations, and the polarisability is by Clausius and Mossotti's relation. A single permittivity is a mean over directions, and the single index and the reflectance follow from the mean electronic permittivity. The principal indices are listed lowest first, and the birefringence is their spread.", "Tensors have x along a and y in the plane of a and b, and a Born tensor is that of the atom at its site's listed position, with a row for each direction of the field. An element's sites are numbered in the structure's order.", "The listed frequencies are harmonic, at Γ and transverse, with each degenerate set given once. Stability away from Γ wasn't calculated.", "The static permittivity is for a cell that keeps its shape, so it leaves out any part from a piezoelectric strain.", "The remaining notes are on the crystal's structure and ground state.", "In a wide-gap oxide of Ti, V, Nb, Ta, Mo or W, the gap in r²SCAN is typically 0 to 15% below the measured edge of absorption, by our tests."], "values": {"static_permittivity": 23.6, "electronic_permittivity": 3.5, "ionic_permittivity": 20.1, "refractive_index": 1.87, "principal_refractive_indices": [1.84, 1.849, 1.924], "birefringence": 0.084, "reflectance_below_the_gap": 0.092, "electronic_polarisability_Å3_per_formula_unit": 17.3, "static_permittivity_tensor": [[21.6, 0, 8.0], [0, 14.9, 0], [8.0, 0, 34.1]], "electronic_permittivity_tensor": [[3.53, 0, 0.14], [0, 3.39, 0], [0.14, 0, 3.59]], "born_charges_e": [{"site": "Ca1", "mean": 2.69, "tensor": [[2.64, 0.1, 0.04], [0.01, 3.07, -0.01], [-0.1, 0.11, 2.35]]}, {"site": "Ca2", "mean": 2.55, "tensor": [[2.49, 0.01, -0.13], [-0.01, 2.6, 0.01], [0.01, 0.01, 2.56]]}, {"site": "Ti", "mean": 5.45, "tensor": [[5.71, 0.74, 0.54], [-0.07, 4.25, -0.43], [1.31, 0.61, 6.4]]}, {"site": "P1", "mean": 3.83, "tensor": [[4.42, -0.11, -0.05], [-0.06, 3.74, -0.01], [-1.05, -0.15, 3.35]]}, {"site": "P2", "mean": 3.69, "tensor": [[3.24, 0.04, 0.5], [-0.01, 4.21, -0.04], [0.15, 0.06, 3.64]]}, {"site": "O1", "mean": -2.66, "tensor": [[-2.35, -0.22, -2.05], [-0.1, -1.64, -0.14], [-1.97, -0.31, -4.0]]}, {"site": "O2", "mean": -1.81, "tensor": [[-1.54, 0.02, -0.12], [0.01, -1.78, 0.48], [0.09, 0.47, -2.12]]}, {"site": "O3", "mean": -2.08, "tensor": [[-1.47, 0.48, -0.11], [0.54, -2.68, 0.64], [-0.15, 0.73, -2.08]]}, {"site": "O4", "mean": -2.12, "tensor": [[-2.9, -0.78, 0.89], [-0.64, -1.65, 0.36], [1.03, 0.35, -1.8]]}, {"site": "O5", "mean": -1.79, "tensor": [[-2.05, -0.44, -0.07], [-0.56, -2.03, 0.06], [-0.05, 0.01, -1.29]]}, {"site": "O6", "mean": -1.76, "tensor": [[-2.01, -0.42, -0.05], [-0.55, -2.01, 0.04], [0, 0.04, -1.27]]}, {"site": "O7", "mean": -2.14, "tensor": [[-3.08, -0.9, 0.85], [-0.8, -1.75, 0.38], [0.95, 0.31, -1.58]]}, {"site": "O8", "mean": -1.8, "tensor": [[-1.57, 0, -0.09], [0.01, -1.8, 0.46], [0, 0.43, -2.02]]}, {"site": "O9", "mean": -2.07, "tensor": [[-1.54, 0.57, -0.15], [0.58, -2.53, 0.71], [-0.21, 0.88, -2.14]]}], "infrared_active_frequencies_cm-1": [56, 72, 75, 78, 99, 112, 135, 140, 141, 146, 151, 153, 159, 169, 174, 180, 186, 195, 200, 200, 202, 204, 213, 216, 222, 244, 245, 252, 254, 261, 270, 274, 288, 296, 302, 305, 306, 321, 326, 350, 353, 359, 395, 399, 419, 430, 442, 449, 498, 504, 507, 529, 537, 544, 569, 571, 573, 593, 597, 603, 612, 619, 619, 624, 825, 913, 930, 943, 953, 956, 969, 985, 1036, 1038, 1041, 1069, 1074, 1088, 1129, 1145, 1148], "permittivity_that_each_adds": [7.03, 0.0, 1.07, 0.0, 0.0, 0.01, 0.52, 0.86, 0.01, 0.53, 0.01, 0.46, 0.17, 0.02, 0.51, 0.05, 1.54, 0.63, 0.0, 0.05, 0.2, 0.72, 0.6, 0.01, 0.26, 0.6, 0.01, 0.01, 0.01, 0.15, 0.0, 0.51, 0.02, 0.14, 0.1, 0.0, 0.28, 0.64, 0.0, 0.34, 0.1, 0.12, 0.0, 0.01, 0.07, 0.1, 0.0, 0.04, 0.01, 0.0, 0.08, 0.0, 0.06, 0.2, 0.0, 0.14, 0.02, 0.04, 0.0, 0.14, 0.01, 0.0, 0.0, 0.15, 0.01, 0.17, 0.03, 0.06, 0.12, 0.0, 0.0, 0.0, 0.03, 0.0, 0.09, 0.08, 0.0, 0.02, 0.0, 0.0, 0.05], "other_optical_frequencies_cm-1": [], "highest_polar_longitudinal_frequency_cm-1": 1195}, "structure": {"cell": {"a": 7.155, "b": 15.482, "c": 6.659, "beta": 120.02}, "sites": [["Ca", "4a", 0, 0.0428, 0], ["Ca", "4a", 0.0045, 0.3781, 0.5068], ["Ti", "4a", 0.2376, 0.2467, 0.2414], ["P", "4a", 0.004, 0.1608, 0.5078], ["P", "4a", 0.0038, 0.4265, 0.0073], ["O", "4a", 0.005, 0.2013, 0.0105], ["O", "4a", 0.1168, 0.1038, 0.7236], ["O", "4a", 0.1174, 0.3658, 0.2241], ["O", "4a", 0.1664, 0.2223, 0.4882], ["O", "4a", 0.1753, 0.482, 0.0012], ["O", "4a", 0.3336, 0.0185, 0.5166], ["O", "4a", 0.3441, 0.2762, 0.0259], ["O", "4a", 0.3896, 0.3963, 0.7925], ["O", "4a", 0.3923, 0.1333, 0.2895]], "relaxed_in": "r²SCAN", "starting_structure": "a guess, made by putting other elements into another crystal's structure, and relaxing or resizing it with learned potentials"}, "ground_state": {"method": "r²SCAN", "program": "dft", "energy_above_hull_meV_per_atom": 10, "magnetic_order": "none"}, "notes_on_the_results": {"notes": ["Of the 20.1 that the ions add to the mean permittivity, 7.03 comes from the vibration at 56 cm⁻¹ (kinetic energy 70% Ca and 22% O). The polar vibrations' mean frequency, weighted by what each adds and taken over inverse squares, is 85 cm⁻¹.", "The lowest optical vibration's kinetic energy is 70% Ca and 22% O, and the highest one's 57% O and 42% P."]}, "run_times": {"this_property": ["r²SCAN DFPT Γ-point phonons, permittivity and Born charges with their ground state (28 atoms, 32 k-points, further k-points of its own for the field's response): 62 s on 16 vCPUs (AMD EPYC)."]}}